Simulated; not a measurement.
{"formula": "RbErZnTe3", "space_group": "Cmcm", "property": "phonon spectrum", "method": {"name": "harmonic phonons by finite displacements in r²SCAN+rVV10", "program": "Our DFT code for the forces and phonopy 4.13 for the interpolation, with our own scripts for the force constants and sums", "known_error": "In our tests of r²SCAN on insulators without moments, the highest optical frequency at Γ, without any longitudinal shift, was typically 1.3% from the measured one (91 crystals) and the entropy at 298 K 1.2% (62), with nine in ten within about 6 and 4%, but one soft polar mode was 30% too low."}, "notes": ["The force constants are from frozen waves at 6 distinct wavevectors, on a superlattice that is at least 8 Å across.", "The LO–TO splitting is from Born charges and ε∞ found by perturbation theory in our DFT code with r²SCAN.", "The optical frequencies at Γ are without the shift of the longitudinal modes.", "On a superlattice under 10 Å across the displacements may be off by 5% or more, since it has few of the long waves on which they rest.", "The sums over the modes are given whether or not the crystal survives to each temperature, and leave out anharmonicity and thermal expansion.", "The sums also lack the part of the 4f electrons that are held in the core.", "An instability between the calculated wavevectors could be missed, as could a weak one to a uniform strain.", "The Debye temperature is that of a Debye spectrum with the same mean frequency, and can lie far from the usual one, which rests on the sound waves.", "The dispersion's lines are in the reciprocal axes of the conventional cell, and run from Γ up to the wave that doubles the primitive cell. A point with * is interpolated, which is least sure for the lowest branches, and can make a real mode imaginary. At ζ = 0 the longitudinal modes have their shift for that direction. On a superlattice under 10 Å across, a low mode with * can be off by half or more, as one was in our test of HfVGe.", "Wavevectors q are in the reciprocal axes of the conventional cell. After ≡ comes the shortest equivalent one.", "Our tests of these vibrations against measurement had no crystal with a partly filled 4f shell in the core.", "The values leave out spin–orbit coupling.", "The remaining notes are on the crystal's structure and ground state.", "Er is calculated as trivalent, with its 4f electrons held in the core, so their moment and levels are left out. Its PAW file is pslibrary's, regenerated with an added f projector that was set by agreement with VASP.", "The gap in r²SCAN+rVV10 is typically 20 to 30% too narrow, by our tests.", "With spin–orbit coupling a gap in r²SCAN+rVV10 is usually too narrow, so it needn't be nearer the real one than the gap without.", "The ground state's values with spin–orbit coupling are our DFT code's without it, plus the changes that VASP finds in r²SCAN, since our DFT code can't add it with our PAW files that hold 4f electrons in the core."], "caution": "The crystal's structure or ground state is in some doubt; see the notes after the results.", "values": {"has_imaginary_modes": false, "highest_frequency_cm-1": 198, "optical_frequencies_at_gamma_cm-1": [28, 40, 47, 48, 55, 58, 64, 64, 65, 70, 71, 72, 76, 81, 93, 98, 98, 106, 107, 110, 119, 124, 124, 129, 129, 131, 134, 134, 143, 167, 186, 190, 190], "highest_longitudinal_frequency_at_gamma_cm-1": 198, "frequencies_at_zone_boundary_cm-1": {"q = (1, 0, 0) ≡ (0, 1, 0)": [12, 25, 27, 33, 40, 46, 49, 49, 52, 54, 64, 65, 68, 72, 73, 83, 85, 93, 98, 102, 106, 107, 109, 118, 125, 125, 130, 131, 131, 134, 135, 144, 167, 186, 192, 195], "q = (0, 0, 1/2)": [15, 15, 25, 25, 43, 43, 55, 55, 58, 58, 66, 66, 71, 71, 76, 76, 82, 82, 96, 96, 106, 106, 114, 114, 127, 127, 130, 130, 135, 135, 150, 150, 175, 175, 196, 196], "q = (1, 0, 1/2) ≡ (0, 1, 1/2)": [25, 25, 33, 33, 42, 42, 53, 53, 55, 55, 62, 62, 68, 68, 76, 76, 87, 87, 96, 96, 107, 107, 113, 113, 128, 128, 130, 130, 136, 136, 143, 143, 175, 175, 195, 195], "q = (1/2, 1/2, 0)": [42, 44, 47, 49, 54, 54, 55, 61, 64, 66, 68, 75, 76, 80, 80, 89, 89, 97, 98, 107, 107, 120, 121, 121, 123, 124, 127, 130, 132, 134, 144, 154, 158, 164, 184, 192], "q = (1/2, 1/2, 1/2)": [44, 44, 50, 50, 57, 57, 60, 60, 66, 66, 70, 70, 74, 74, 81, 81, 93, 93, 102, 102, 114, 114, 122, 122, 123, 123, 130, 130, 133, 133, 153, 153, 159, 159, 188, 188]}, "dispersion_cm-1": {"(ζ, 0, 0)": {"ζ = 0": [0, 0, 0, 28, 40, 47, 48, 55, 59, 64, 64, 65, 70, 71, 72, 76, 81, 93, 98, 98, 106, 110, 119, 122, 124, 124, 129, 129, 134, 134, 143, 160, 167, 186, 190, 190], "ζ = 1/2*": [43, 45, 47, 47, 53, 55, 56, 60, 63, 66, 69, 74, 74, 79, 82, 89, 91, 95, 97, 107, 107, 120, 121, 122, 123, 124, 127, 129, 132, 134, 144, 154, 158, 164, 183, 192], "ζ = 1": [12, 25, 27, 33, 40, 46, 49, 49, 52, 54, 64, 65, 68, 72, 73, 83, 85, 93, 98, 102, 106, 107, 109, 118, 125, 125, 130, 131, 131, 134, 135, 144, 167, 186, 192, 195]}, "(0, ζ, 0)": {"ζ = 0": [0, 0, 0, 28, 40, 47, 48, 55, 58, 64, 64, 65, 70, 71, 72, 76, 92, 93, 98, 98, 106, 107, 110, 119, 124, 125, 129, 129, 131, 134, 134, 147, 167, 190, 190, 192], "ζ = 1/2*": [9, 17, 22, 28, 40, 46, 48, 50, 56, 57, 64, 68, 69, 70, 72, 80, 89, 93, 98, 99, 106, 107, 110, 119, 124, 125, 129, 130, 131, 134, 135, 146, 167, 187, 192, 193], "ζ = 1": [12, 25, 27, 33, 40, 46, 49, 49, 52, 54, 64, 65, 68, 72, 73, 83, 85, 93, 98, 102, 106, 107, 109, 118, 125, 125, 130, 131, 131, 134, 135, 144, 167, 186, 192, 195]}, "(0, 0, ζ)": {"ζ = 0": [0, 0, 0, 29, 40, 47, 48, 55, 58, 64, 64, 65, 71, 72, 76, 76, 81, 93, 98, 98, 106, 107, 110, 119, 124, 129, 129, 131, 133, 134, 143, 156, 167, 186, 190, 198], "ζ = 1/4*": [7, 13, 22, 27, 35, 51, 51, 52, 57, 64, 65, 65, 71, 72, 75, 78, 80, 91, 94, 97, 106, 107, 112, 117, 125, 128, 129, 130, 134, 135, 145, 154, 169, 182, 193, 197], "ζ = 1/2": [15, 15, 25, 25, 43, 43, 55, 55, 58, 58, 66, 66, 71, 71, 76, 76, 82, 82, 96, 96, 106, 106, 114, 114, 127, 127, 130, 130, 135, 135, 150, 150, 175, 175, 196, 196]}}, "density_of_states": {"bin_width_cm-1": 10, "percent_of_modes": [0, 1, 2, 3, 7, 11, 9, 8, 7, 5, 7, 3, 13, 8, 3, 3, 3, 1, 3, 3]}, "mean_frequency_cm-1": 99, "mean_frequency_by_element_cm-1": {"Rb": 68, "Er": 91, "Zn": 130, "Te": 101}, "debye_temperature_of_the_mean_frequency_K": 189, "widest_gap_cm-1": 0, "zero_point_energy_meV_per_atom": 18.3, "vibrational_free_energy_meV_per_atom": {"50 K": 17, "100 K": 9, "200 K": -22, "298 K": -65, "600 K": -241, "1000 K": -534}, "vibrational_entropy_J_per_K_mol_atoms": {"50 K": 9.1, "100 K": 21.3, "200 K": 37.0, "298 K": 46.6, "600 K": 63.8, "1000 K": 76.5}, "isochoric_heat_capacity_J_per_K_mol_atoms": {"50 K": 13.8, "100 K": 20.8, "200 K": 23.8, "298 K": 24.4, "600 K": 24.8, "1000 K": 24.9}, "isochoric_specific_heat_at_298_K_J_per_g_K": 0.209, "mean_on_site_force_constant_N_per_m": {"Rb": 25, "Er": 98, "Zn": 76, "Te": 88}, "rms_displacement_along_one_axis_at_298_K_Å": {"Rb": 0.163, "Er": 0.114, "Zn": 0.13, "Te": 0.115}, "rms_displacement_along_one_axis_at_0_K_Å": {"Rb": 0.057, "Er": 0.038, "Zn": 0.051, "Te": 0.041}, "rms_displacement_by_axis_at_298_K_Å": {"Rb": {"a": 0.139, "b": 0.145, "c": 0.197}, "Er": {"a": 0.1, "b": 0.133, "c": 0.107}, "Zn": {"a": 0.126, "b": 0.145, "c": 0.118}, "Te": {"a": 0.108, "b": 0.122, "c": 0.114}}}, "structure": {"cell": {"a": 4.347, "b": 15.965, "c": 11.511}, "sites": [["Rb", "4c", 0, 0.2521, 0.25], ["Er", "4a", 0, 0, 0], ["Zn", "4c", 0, 0.5389, 0.25], ["Te", "4c", 0, 0.9358, 0.25], ["Te", "8f", 0, 0.3725, 0.5575]], "relaxed_in": "r²SCAN+rVV10", "starting_structure": "a calculated one from the Open Quantum Materials Database"}, "ground_state": {"method": "r²SCAN+rVV10", "program": "our DFT code", "energy_above_hull_meV_per_atom": 0, "magnetic_order_without_4f_moments": "none"}, "notes_on_the_results": {"notes": ["The zone's boundary is listed only where a wave doubles the cell. The softest mode there has 53% of its kinetic energy on Te, 29% on Er and 11% on Rb, and moves the atoms mostly along c.", "The spectrum has no gap wider than 6 cm⁻¹.", "The remaining notes are on the crystal's structure and ground state.", "The ground state's band edges weren't searched for again with spin–orbit coupling, so its gap with that may be too wide."]}, "run_times": {"this_property": ["Our DFT code, r²SCAN+rVV10 single point (12 atoms, 80 k-points): 39 s on 4 vCPUs (AMD EPYC).", "Our DFT code, r²SCAN+rVV10 single point, 55 runs: from 15 s (12 atoms, 80 k-points) to 52 s (24 atoms, 40 k-points) on 16 vCPUs, summing to 35 min.", "Our DFT code, r²SCAN DFPT permittivity and Born charges with their ground state (12 atoms, 48 k-points, 768-point k-mesh for the field's response in a reduced basis): 7.3 min on 16 vCPUs (AMD EPYC).", "phonopy, phonon spectrum and thermal properties from given force constants (12 atoms): 2 s on 4 vCPUs (AMD EPYC).", "phonopy, phonon density of states from given force constants (12 atoms): 2 s on 4 vCPUs (AMD EPYC).", "phonopy, phonon dispersion from given force constants (12 atoms): 2 s on 4 vCPUs (AMD EPYC).", "Together these used 11 vCPU-hours."]}}